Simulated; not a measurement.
{"property": "capture of carriers at a defect's level", "host": "4H-SiC", "formula": "SiC", "space_group": "P6_3mc", "defect": "Si on a site of C next to an interstitial O", "symbol": "Si_C–O_i", "level": "(+2/+1)", "lies_on": "the quasi-cubic site of C", "method": "Every value is calculated by DFT, and not measured, in our plane-wave PAW DFT code. Each is under its method's name: the screened hybrid HSE06; DD-r²SCAN, which is r²SCAN with a share of 1/ε∞ = 0.151 of unscreened exact exchange; the middle-range hybrid HISS; or plain r²SCAN, whose gap is too narrow. The cell has 160 sites, on r²SCAN's lattice, with a shifted 2×2×2 k-mesh and smooth cutoffs centred on 510 eV (HSE06 and HISS) and 540 eV (DD-r²SCAN and r²SCAN). Each charge's start came from a search of many sites, shapes and spins in r²SCAN and HSE06, on an earlier build. HSE06 relaxed those starts. To find two states that a downhill path joins, one charge's structure is then given the other charge and relaxed. Each method relaxed both states at those spins, and followed each along the line through the minima, with closed shells kept unpolarised. Lower electronic states were searched for at both minima's structures, and not at the other points. The points take a looser SCF tolerance than the default, which moved a test's energy by under 0.2 meV. Where the carrier leaves its orbital on the defect, the difference of the two curves is extended as a straight line. Levels have Kumagai and Oba's correction (Phys. Rev. B 89, 195205), and count from that method's own band edges. The ions beyond the cell are added, as a second vibration that a point charge displaces, to the relaxation energies, Huang–Rhys factors, light, barriers and cross-sections. Cross-sections follow Alkauskas, Yan and Van de Walle (Phys. Rev. B 90, 075202), on each method's anharmonic curves. All take HSE06's electron–phonon coupling with the bands within 26 meV of the edge, uncorrected for the cell's charge, and a point charge's Sommerfeld factor at HSE06's harmonic mean mass. That analysis is by our own code. There is no spin–orbit coupling, dispersion term, vibrational entropy or narrowing of the gap by vibrations.", "lab_check": {"result": "This kind missed most of the marks that were set before it was compared with measurements. Only its levels passed. The figures are HSE06's, mostly for Si, Ge and GaN, and no gate oxide or silicon nitride was checked.", "levels": "Passed in HSE06 and DD-r²SCAN, and missed in the other two. 55 of 57 were found, and missed by 0.13 eV on average (10% of the gap), and by up to 0.67. DD-r²SCAN's missed by 0.13, HISS's by 0.18 and r²SCAN's by 0.28. Differences within a host missed by 0.14 eV, which is 90% of their mean size, though those over 0.2 eV had the right sign in 93% of pairs. The only three in oxides (Ga₂O₃ and ZnO) were all about 0.4 eV too shallow (34 to 71% of their depth). HSE06's gaps of GaN and AlN are 8% too narrow, and the other hybrids' 5 to 16% too wide. Oxides' gaps may be further off.", "relaxation_energies": "Missed. 20 were too large by 0.17 eV on average (53% of the measured mean), as an offset and not a factor, and the other hybrids' were larger still. In GaN about 0.07 eV of that comes from how the measured ones are defined. Changes within a host were good to 28%, and those over 0.1 eV had the right sign in 96% of pairs. Ten phonon energies were 37% too low, largely as they leave out the ions beyond the cell.", "light": "Missed. All 16 energies were too low, by 0.45 eV on average (17%; DD-r²SCAN's missed by 12% and HISS's by 11%) and by up to 1.3 in ZnO, though changes over 0.2 eV within a host all had the right sign. Ten widths in GaN were within 11% on average, but their order was unreliable.", "cross_sections": "Missed badly. 30 of 44 got a value. The 16 that release under three times their relaxation energy were off by a median factor of 10, and by up to 10⁵. The other 14 were off by a median factor of about 6,000, and by up to 10¹⁰ or more, nearly all too low, as were all 7 at attractive centres.", "barriers": "Missed. The cross-sections' own had a value for only 11, which missed by 0.02 eV on average, or as much as their size. Of the 16 classical barriers on the curves, 8 were under 0.1 eV, and the rest were 0.12 to 2.3 eV. So a high barrier or a small cross-section here doesn't show that the real capture is slow."}, "known_error": "A random sample, of 69 levels of 25 defects, was repeated in HSE06 in a cell about twice as large, at one k-point. In gaps over 2 eV the levels moved by 0.3% of the gap on average, the relaxation energies by 1.5% of their mean and the barriers by 5% of theirs. In narrower gaps those were 1.3%, 7% and 27%, the last mostly in a few cases. Cross-sections typically moved under twofold, but at worst by over 10⁵ (in Ge). By the later, fuller set of those repeats, about one in nine distances between the minima, and one in seven Huang–Rhys factors, moved by 10% or more. Searching 26 crossings in all coordinates changed their barriers by about 20% of their mean, and lowered 5 by over 0.1 eV. In a small cell, VASP's HSE06 repeated 172 sums of the two relaxation energies to 0.3% of their mean in the wider gaps, and to 0.5% in the narrower. In one more it ended in another electronic state, and was 55% higher. A barrier that rests on an extended curve is rough. Searching 61 defects again, with three times the random moves, found a lower state at 7 of their 183 stable charges (4%).", "definitions": "Q is the mass-weighted distance along the straight line from the higher charge's minimum (x = 0) to the lower's (x = 1). A charge's relaxation energy is its energy at the other's structure above its own minimum. Its phonon energy is from the cell's curvature along Q about that minimum, and its Huang–Rhys factor counts the phonons in its relaxation. A barrier on the curves is the least classical energy at which the two states meet, with the carrier at its band's edge. Tunnelling or a crossing off the line can make a real activation energy far lower, and a repulsive centre's field adds to it. Marcus's is (released − λ)²/4λ, for the mean relaxation energy λ, where the two are within twofold. A capture is inverted if it releases more than the final charge's relaxation energy. Light's energies are vertical ones, between the level and that band's edge. They're given where they lie in the gap and both charges keep the carrier on the defect, and don't show that it glows. A width is at half height, for a Gaussian. It takes one vibration along the line for all those in the cell, and so is narrower than they would give wherever soft and stiff ones both take part. A cross-section is for direct capture by many phonons alone, into one final structure, and is the coefficient over √(3kT/m), with the density-of-states mass. It leaves out capture through excited or hydrogen-like states, other vibrations, Auger capture and light, so a real one can be far larger. The carrier is taken to be in its band, though many oxides trap holes by themselves. A host's atom between the sites, with an empty site beside it, has sometimes just swung aside by about 1 Å, with its bonds whole. A small v is a vacancy.", "notes_with_values_in_HSE06_unless_they_name_another_method": ["Some of these results are doubtful; see the notes after them."], "band_gap_eV": {"HSE06": 3.14, "DD-r²SCAN": 3.5, "HISS": 3.68, "r²SCAN": 2.61}, "level_above_valence_band_eV": {"HSE06": 1.48, "DD-r²SCAN": 1.51, "HISS": 1.76, "r²SCAN": 0.98}, "distance_between_the_minima_u½Å": {"HSE06": 3.67, "DD-r²SCAN": 3.67, "HISS": 3.71, "r²SCAN": 3.67}, "longest_move_of_an_atom_Å": {"HSE06": 0.44, "DD-r²SCAN": 0.45, "HISS": 0.46, "r²SCAN": 0.44}, "part_of_each_relaxation_energy_from_ions_beyond_the_cell_eV": 0.09, "states": [{"charge": 2, "net_spin_μB": 0, "structure_in_HSE06": "One O lies 0.98 Å from a 4-fold site of C, with 3 Si at 1.69 to 1.73 Å. One Si lies 0.90 Å from a 4-fold site of C, with 1 O at 1.69 Å, 3 C at 2.08 to 2.56 Å and 3 Si at 2.14 to 2.35 Å. Those two atoms are 1.69 Å apart.", "relaxation_energy_eV": {"HSE06": 1.32, "DD-r²SCAN": 1.31, "HISS": 1.5, "r²SCAN": 1.15}, "phonon_energy_meV": {"HSE06": 40, "DD-r²SCAN": 41, "HISS": 43, "r²SCAN": 39}, "Huang_Rhys_factor": {"HSE06": 31.0, "DD-r²SCAN": 31.0, "HISS": 34.0, "r²SCAN": 28.0}}, {"charge": 1, "net_spin_μB": 1, "structure_in_HSE06": "One O lies between the sites, with 3 Si at 1.63 to 1.96 Å. One Si lies 0.52 Å from a 4-fold site of C, with 1 O at 1.63 Å and 3 Si at 2.12 to 2.28 Å. Those two atoms are 1.63 Å apart.", "relaxation_energy_eV": {"HSE06": 1.06, "DD-r²SCAN": 1.18, "HISS": 1.23, "r²SCAN": 1.07}, "phonon_energy_meV": {"HSE06": 37, "DD-r²SCAN": 39, "HISS": 41, "r²SCAN": 38}, "Huang_Rhys_factor": {"HSE06": 27.0, "DD-r²SCAN": 29.0, "HISS": 29.0, "r²SCAN": 27.0}}], "electron_capture": {"reaction": "Si_C–O_i(+2) + e⁻ → Si_C–O_i(+1)", "centre": "attractive", "energy_released_eV": {"HSE06": 1.66, "DD-r²SCAN": 1.99, "HISS": 1.92, "r²SCAN": 1.63}, "barrier_rests_on_an_extended_curve_in": "HSE06", "barrier_on_the_curves_eV": {"HSE06": "0.0 to 0.7, by where the extension begins", "DD-r²SCAN": "not found, as the level stops moving", "HISS": "not found, as the level stops moving", "r²SCAN": "not found, as the level stops moving"}, "Marcus's_barrier_eV": {"HSE06": 0.05, "DD-r²SCAN": 0.11, "HISS": 0.06, "r²SCAN": 0.06}, "emitted_light_eV": {"HSE06": 0.6, "DD-r²SCAN": 0.81, "HISS": 0.69, "r²SCAN": 0.56}, "its_width_at_0_K_eV": {"DD-r²SCAN": 0.27, "r²SCAN": 0.26}, "absorbed_light_that_frees_the_carrier_eV": {"HSE06": 2.98, "DD-r²SCAN": 3.3, "HISS": 3.43}, "no_cross_section": "The curves give none."}, "hole_capture": {"reaction": "Si_C–O_i(+1) + h⁺ → Si_C–O_i(+2)", "centre": "repulsive", "energy_released_eV": {"HSE06": 1.48, "DD-r²SCAN": 1.51, "HISS": 1.76, "r²SCAN": 0.98}, "barrier_on_the_curves_eV": {"HSE06": 0.01, "DD-r²SCAN": 0.02, "HISS": 0.03, "r²SCAN": 0.02}, "Marcus's_barrier_eV": {"HSE06": 0.02, "DD-r²SCAN": 0.01, "HISS": 0.03, "r²SCAN": 0.0}, "emitted_light_eV": {"HSE06": 0.16, "DD-r²SCAN": 0.2, "HISS": 0.26}, "absorbed_light_that_frees_the_carrier_eV": {"HSE06": 2.54, "DD-r²SCAN": 2.69, "HISS": 2.99, "r²SCAN": 2.05}, "no_cross_section": "No usable electron–phonon coupling was obtained."}, "agreement_between_methods": {"the_level_lies": {"in the gap's lower half": "HSE06, DD-r²SCAN, HISS and r²SCAN"}, "the_electron's_capture_is": {"inverted": "HSE06, DD-r²SCAN, HISS and r²SCAN"}, "the_hole's_capture_is": {"inverted": "HSE06, DD-r²SCAN and HISS", "not inverted": "r²SCAN"}, "range_of_λ_among_the_hybrids_as_percent_of_its_mean": 14}, "atoms_in_HSE06": {"orbital_that_takes_the_carrier": "By Löwdin's projections at x = 0.5 and one k-point, which can make like atoms differ, it has 37% on Si1 (mostly p), 13% on C1 (mostly p), 10% on Si6 (mostly p), 8% on Si3 (mostly p) and 5% on O1 (mostly p), and 4% on the half of the atoms that is furthest from the defect.", "bonds_and_near_distances_that_change_most_Å_from_+2_to_+1": ["C1–Si1 2.084 → 2.884", "Si6–C1 2.258 → 1.888", "Si3–O1 1.733 → 1.956", "Si2–O1 1.723 → 1.644", "Si3–Si1 2.346 → 2.283", "O1–Si1 1.687 → 1.626"], "columns": "atom | place at x = 0, in Å from the defect's middle | move to x = 1, in Å | moments at x = 0 and 1, in μB", "nearest_atoms": ["Si1 | -0.71 -0.03 -0.46 | 0.31 -0.28 0.07 | 0.00 0.28", "O1 | 0.71 0.03 0.46 | 0.19 -0.12 0.11 | 0.00 0.10", "Si2 | 1.80 -1.28 0.66 | 0.13 -0.09 0.05 | 0.00 0.02", "Si3 | 0.31 1.68 0.79 | -0.23 -0.01 -0.15 | 0.00 0.17", "C1 | -1.36 1.93 -0.15 | -0.18 0.40 0.03 | 0.00 0.13", "Si4 | 0.02 -0.38 -2.44 | 0.03 -0.01 -0.02 | 0.00 0.03", "Si5 | -1.84 -1.47 0.65 | 0.00 0.00 0.00 | 0.00 0.03", "Si6 | -1.48 4.07 0.54 | -0.05 0.03 -0.02 | 0.00 0.05"]}, "curves_in_HSE06": {"columns": "x | Q in u½Å | the cell's energy in eV above its own minimum, of Si_C–O_i(+2) | of Si_C–O_i(+1). Brackets mark a point that the curve leaves out, as one charge's electrons are changing their state there or before it, and a dash one that wasn't obtained.", "points": ["-0.68 | -2.51 | 2.673 | –", "-0.55 | -2.02 | 1.461 | –", "-0.40 | -1.47 | 0.639 | (1.654)", "-0.28 | -1.04 | 0.275 | (1.318)", "0.00 | 0.00 | 0.000 | (0.975)", "0.25 | 0.92 | 0.123 | (0.764)", "0.50 | 1.84 | 0.403 | 0.435", "0.75 | 2.75 | 0.777 | 0.127", "1.00 | 3.67 | 1.231 | 0.000", "1.27 | 4.67 | 1.847 | 0.184", "1.48 | 5.44 | 2.481 | 0.627", "1.70 | 6.24 | 3.375 | 1.432", "1.91 | 7.01 | (4.598) | 2.637"]}, "host_crystal": {"primitive_cell_Å": ["3.0779 0.0000 0.0000", "-1.5390 2.6655 0.0000", "0.0000 0.0000 10.0772"], "supercell_matrix": [[0, 4, 0], [2, -1, -1], [-5, -2, 0]], "nearest_image_Å": 12.3, "means_over_directions_in_r²SCAN": {"optical_permittivity": 6.64, "static_permittivity": 10.0, "mean_longitudinal_optical_phonon_meV": 121}, "masses_of_one_band_and_valley_in_HSE06": {"electron": {"density_of_states": 0.35, "harmonic_mean": 0.34}, "hole": {"density_of_states": 1.6, "harmonic_mean": 0.68}}}, "notes_on_the_results": {"notes_with_values_in_HSE06_unless_they_name_another_method": ["This Si_C–O_i(+2) lies 0.17 eV above the lowest that was found at that charge, which lies on the hexagonal site of C. The level between the two charges' lowest states, which needs a change of site, is at 1.65 eV from the valence band's edge.", "Si_C–O_i(+1) is never the lowest charge (a negative U), by at least 0.28 eV: +2 and 0 are equal at 1.37 eV from the valence band's edge, though their lowest states and its own aren't all on one kind of site.", "In HSE06 the range of the electron's barrier includes an extension from a point at which two orbitals seem to mix, which tends to be too high.", "In HSE06 the carrier changes its orbital on the defect between the minima. The curves keep to one orbital, so barriers beyond that change are less sure.", "In DD-r²SCAN, HISS and r²SCAN the level stops moving along the line before it reaches the conduction band. An excited state, which an extended curve may follow, or other motions could still take it there, so this doesn't show that electrons are captured slowly.", "In HISS the carrier moves to other atoms on the way to the conduction band, and the curves follow it. Its first orbital might still reach the band."]}, "run_times": ["HSE06 relaxation and search for lower electronic states in our DFT code, 4 runs (161 atoms): 27 to 40 s each on one H100.", "HSE06 in our DFT code: both charges' relaxations, the points of both curves, and the searches for lower electronic states (161 atoms): 219 s on one H100.", "HSE06 relaxation of the perfect supercell, and band edges in the primitive cell, in our DFT code (160 atoms): 17 s on one H200.", "HSE06 electron–phonon couplings with the band edges in our DFT code (161 atoms): 189 s on one H100.", "DD-r²SCAN in our DFT code: both charges' relaxations, the points of both curves, and the searches for lower electronic states (161 atoms): 306 s on one H100.", "DD-r²SCAN relaxation of the perfect supercell, and band edges in the primitive cell, in our DFT code (160 atoms): 22 s on one H200.", "HISS in our DFT code: both charges' relaxations, the points of both curves, and the searches for lower electronic states (161 atoms): 275 s on one H100.", "HISS relaxation of the perfect supercell, and band edges in the primitive cell, in our DFT code (160 atoms): 24 s on one H200.", "r²SCAN in our DFT code: both charges' relaxations, the points of both curves, and the searches for lower electronic states (161 atoms): 1,672 s on 32 vCPUs (AMD EPYC 9755).", "r²SCAN relaxation of the perfect supercell, and band edges in the primitive cell, in our DFT code (160 atoms): 27 s on 32 vCPUs (AMD EPYC)."]}